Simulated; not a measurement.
{"formula": "Er2V2O7", "space_group": "Fd-3m", "property": "electronic permittivity and Born charges", "method": {"name": "HSE06 perturbation theory, with the ions held, on the structure from r²SCAN+U (U = 1 eV on V), in its magnetic order", "program": "our DFT code", "known_error": "In our tests of HSE06 on 15 magnetic insulators, beside four in which it gave no value or didn't finish, the electronic permittivity was typically 6% from the measured one, and no crystal's mean error was much over 10%, except in two compounds of Eu, whose values were 20 and 51% too high, but no tested crystal had 4f in the core."}, "notes": ["The indices and the reflectance, at normal incidence, hold well below the gap and above the vibrations, and the polarisability is by Clausius and Mossotti's relation.", "Tensors have x along a and y in the plane of a and b, and a Born tensor is that of the atom at its site's listed position, with a row for each direction of the field. An element's sites are numbered in the structure's order.", "The structure's stability wasn't tested in HSE06.", "The remaining notes are on the crystal's structure and ground state.", "Er is calculated as trivalent, with its 4f electrons held in the core, so their moment and levels are left out. Its PAW file is pslibrary's, regenerated with an added f projector that was set by agreement with VASP.", "r²SCAN+U can choose the wrong magnetic order, or give one to a crystal that really has none.", "A U can give moments to a compound with one d electron that really has none, as it does the metal SrVO₃, and VO₂, whose ions really pair."], "caution": "Some of these results are doubtful; see the notes after them.", "structure": {"origin_choice": 2, "cell": {"a": 9.935}, "sites": [["Er", "16c", 0, 0, 0], ["V", "16d", 0.5, 0.5, 0.5], ["O", "8a", 0.125, 0.125, 0.125], ["O", "48f", 0.4184, 0.125, 0.125]], "relaxed_in": "r²SCAN+U (U = 1 eV on V)", "starting_structure": "a calculated one from the Materials Project"}, "values": {"electronic_permittivity": 5.5, "refractive_index": 2.35, "principal_refractive_indices": [2.346, 2.346, 2.346], "birefringence": 0.0, "reflectance_below_the_gap": 0.162, "electronic_polarisability_Å3_per_formula_unit": 17.6, "electronic_permittivity_tensor": [[5.5, 0, 0], [0, 5.5, 0], [0, 0, 5.5]], "born_charges_e": [{"site": "Er", "mean": 3.91, "tensor": [[3.91, 0.03, 0.03], [0.03, 3.91, 0.03], [0.03, 0.03, 3.91]]}, {"site": "V", "mean": 6.33, "tensor": [[6.33, -0.14, -0.14], [-0.14, 6.33, -0.14], [-0.14, -0.14, 6.33]]}, {"site": "O1", "mean": -2.63}, {"site": "O2", "mean": -2.97, "tensor": [[-2.19, 0, 0], [0, -3.37, -1.46], [0, -1.46, -3.37]]}]}, "ground_state": {"method": "r²SCAN+U", "program": "our DFT code", "energy_above_hull_meV_per_atom": 37, "magnetic_order_without_4f_moments": "ferromagnetic"}, "notes_on_the_results": {"notes": ["Where the gap without exact exchange is narrow or closed, as it is here, HSE06's electronic permittivity can be far off.", "The remaining notes are on the crystal's structure and ground state.", "Learned potentials relaxed some other structures of this formula and put them higher, and DFT didn't calculate them, so one may still be lower."]}, "run_times": {"this_property": ["Our DFT code, HSE06 single point (22 atoms, 3×3×3 k-mesh, spin-polarised): 71 s on 16 vCPUs (AMD EPYC).", "Our DFT code, HSE06 DFPT permittivity and Born charges with their ground state (22 atoms, 3×3×3 k-mesh, 6×6×6 k-mesh for the field's response in a reduced basis, 2×2×2 k-mesh for the exact exchange in that response, spin-polarised): 11 min on 32 vCPUs (AMD EPYC).", "Together these used 6.4 vCPU-hours."]}}